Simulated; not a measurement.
{"formula": "Zr4InGe7", "space_group": "I-4m2", "property": "optical response and colour of a metal", "method": {"name": "r²SCAN", "program": "dft", "known_error": "In our tests on 21 metals, its reflectance near 633 nm missed the measured one by 4 percentage points in the median, but by 19 to 28 in copper, TiN and AuAl₂, and in an earlier test by 38 in VN."}, "notes": ["The spectrum is that of independent particles, without local fields or spin–orbit coupling. The free electrons' damping isn't calculated, but taken as 0.1 eV. The transitions between bands are smeared by 0.1 eV, and their lifetimes, which would smooth peaks and dips, are left out.", "A reflectance is a flat surface's at normal incidence, and the colour is that of its mirror reflection in daylight. They and ε are means over polarisations. The film is free-standing and has that mean ε, and the sunlight is AM1.5G. The sphere is far smaller than the wavelength, and a value for a range is a mean over photon energy.", "The lowest plasmon is taken as the first energy at which ε₁ rises through zero with an ε₂ under 2, or under 5 if that zero is sharp. The strongest peak of energy loss can lie far higher. Over 8 eV ε₁ often grazes zero, so the plasmon can be many eV wide, and another zero could have counted. Its energy hasn't been tested against measurement."], "structure": {"cell": {"a": 3.839, "c": 30.437}, "sites": [["Zr", "4e", 0, 0, 0.1787], ["Zr", "4f", 0, 0.5, 0.0768], ["In", "2a", 0, 0, 0], ["Ge", "2b", 0, 0, 0.5], ["Ge", "2c", 0, 0.5, 0.25], ["Ge", "2d", 0, 0.5, 0.75], ["Ge", "4e", 0, 0, 0.3452], ["Ge", "4f", 0, 0.5, 0.5953]], "relaxed_in": "r²SCAN", "starting_structure": "a calculated one, made by putting other elements into a structure from the Materials Project or the Crystallography Open Database and relaxing it with the learned potential PET-OMat"}, "values": {"unscreened_plasma_energy_of_free_electrons_eV": 2.81, "least_unscreened_plasma_energy_over_polarisations_eV": 1.86, "polarisation_of_plasmon_and_onset": "across c", "lowest_plasmon_eV": 17.15, "interband_onset_eV": null, "reflectance_percent": {"450 nm": 57, "550 nm": 57, "633 nm": 56, "650 nm": 56}, "permittivity_at_633_nm": {"ε1": 8.5, "ε2": 27}, "interband_ε2": {"0.5 eV": 40, "0.75 eV": 36, "1 eV": 38, "1.25 eV": 35, "1.5 eV": 34, "2 eV": 27, "3 eV": 20, "5 eV": 13}, "colour_CIELAB": {"L*": 80, "a*": -1, "b*": 0, "C*": 1}, "sunlight_absorbed_by_an_opaque_piece_percent": 42, "daylight_through_a_10_nm_film_percent": 15, "width_of_hyperbolic_range_eV": 0.0, "absorption_of_a_small_sphere_in_water_um2_per_um3": {"400 to 700 nm": 9.9, "700 to 1350 nm": 3.4}, "mean_interband_ε2_from_800_to_2500_nm": 36}, "ground_state": {"method": "r²SCAN", "program": "dft", "energy_above_hull_meV_per_atom": 21, "magnetic_order": "none"}, "notes_on_the_results": {"notes": ["The free electrons' plasma energy is 2.81 eV (3.2 across c and 1.9 along c). The plasmon is given for light polarised across c, where the crystal conducts best. That polarisation's ε₁ first rises through zero at 0.61 eV, but with an ε₂ of 43 that is too damped to count as a plasmon. The lowest zero that is sharp, or has little loss, is the plasmon at 17.15 eV.", "For light polarised across c, the ε₂ of the transitions between bands is already over 1 at 0.3 eV, the lowest energy that is looked at, so no onset is given. A clear window, in which it stays under 1 just above the plasmon, is looked for only where the plasmon lies under 5 eV.", "The absorption of a small sphere of it in water has no strong, clear peak between 0.5 and 5 eV, but rises to 42 μm² per μm³ by 5 eV. The sphere's plasmon needs ε₁ near −3.5 and a small ε₂.", "From 2.52 eV to 3.11 eV, ε₁ is negative for one polarisation and positive for another, and that is the widest of several such stretches. But to count as hyperbolic it has to be larger in size than ε₂ in both, and no such range is 0.05 eV wide. Within that stretch it comes nearest at 2.64 eV, where ε is 2.6 + 22i across c and −4.5 + 31i along c."]}, "run_times": {"this_property": ["r²SCAN single point with independent-particle optics (12 atoms, 256 k-points, 128-point k-mesh for the optics, 166 bands, k·p interpolation between the k-points): 1.7 min on 4 vCPUs (AMD EPYC)."]}}